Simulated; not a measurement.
{"formula": "Pd2AuGe4", "space_group": "R-3m", "property": "plasma frequency and Fermi velocity", "method": {"name": "r²SCAN", "program": "The DFT code and BoltzTraP2 26.3.1", "known_error": "In our tests on 28 metals, its plasma frequencies missed the measured ones by 13% in the median and were mostly too high, most of all in the magnets Fe and FeSn, at 1.7 and 2.6 times the measured."}, "notes": ["BoltzTraP2 interpolated the bands from 515 irreducible k-points. The sums over the Fermi surface are at 300 K, without spin–orbit coupling. The plasma frequency is Drude's, unscreened. All electrons are taken to have one mean free path λ, which isn't calculated. Correlations that make electrons heavier are left out."], "values": {"plasma_frequency_eV": 6.18, "rms_fermi_velocity_1e5_m_per_s": 8.63, "resistivity_times_mean_free_path_1e-16_ohm_m2": 11.7, "lowest_plasma_frequency_eV": 5.4, "highest_plasma_frequency_eV": 6.53, "resistivity_times_mean_free_path_along_best_axis_1e-16_ohm_m2": 10.5, "resistivity_times_mean_free_path_along_worst_axis_1e-16_ohm_m2": 15.3}, "structure": {"cell": {"a": 4.033, "c": 27.095}, "sites": [["Pd", "6c", 0, 0, 0.1011], ["Au", "3a", 0, 0, 0], ["Ge", "6c", 0, 0, 0.1959], ["Ge", "6c", 0, 0, 0.3857]], "relaxed_in": "r²SCAN", "starting_structure": "a calculated one from the Alexandria database"}, "ground_state": {"method": "r²SCAN", "program": "dft", "energy_above_hull_meV_per_atom": 109, "magnetic_order": "none"}, "notes_on_the_results": {"notes": ["The plasma frequency is 6.53 eV in the ab plane and 5.40 along c, with a root mean square of 6.18. On their own k-mesh, these sums have 0.36 states per eV and atom at the Fermi level.", "The resistivity times λ is 10.5 × 10⁻¹⁶ Ω m² in the ab plane and 15.3 along c, with a harmonic mean of 11.7."]}, "run_times": {"this_property": ["r²SCAN single point with band energies, 2 runs (7 atoms, 432 k-points): 35 s (bands at 80 k-points) and 41 s (bands at 198 k-points) on 4 vCPUs (Intel Xeon).", "r²SCAN single point with band energies, 3 runs (7 atoms, 432 k-points): from 12 s (bands at 515 k-points) to 18 s (bands at 320 k-points) on 16 vCPUs (Intel Xeon), summing to 45 s.", "BoltzTraP2, band interpolation and Boltzmann transport, 3 runs (7 atoms, 7 bands): from 13 s (80 irreducible k-points) to 15 s (515 irreducible k-points) on 4 vCPUs (Intel Xeon), summing to 42 s.", "Together these used 20 vCPU-minutes."]}}